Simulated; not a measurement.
{"fragment": "Si2Cl6", "formula": "Si2Cl6", "covered_by": "N(CH3)2*, 4 in the cell, or 2.6 a nm²", "face": "TaSi₂(10-12)", "about": "Part of a network of reactions for the thermal atomic layer deposition of TaSi2 on itself. The slab was cut from the crystal at rev-vdW-DF2's lattice (a = 4.800, c = 6.586 Å), and is 7.6 Å thick, with its lowest 52% of atoms held and Si outermost. In rev-vdW-DF2 it had the lowest surface energy of 24 endings of 6 low-index faces that aren't polar, each in its smallest cell, at chemical potentials midway between those of the film's equilibria with its two neighbouring solids. In rev-vdW-DF2's tests of this slab with Cl, CO and an adatom, a finer k-mesh than the energies' moved an energy of adsorption by up to 0.009 eV (0.6%), a wider cell (where the site was the same) by 0.01 eV (0.7%), and more held layers by 0.06 eV (3.8%), where the percentages are of those energies' mean size.", "method": "Plane-wave PAW DFT in our DFT code. rev-vdW-DF2 made the structures and vibrations, from starts that learned potentials proposed, and r²SCAN+rVV10, optB88-vdW and RPBE are single points on those structures. optB88-vdW is close kin to rev-vdW-DF2, so their agreement shows little. RPBE has no dispersion, so it binds large fragments too weakly, to the slab and to each other. A star marks what is adsorbed. Energies are electronic, with no zero-point energy unless they say so. PET-MAD ran with D3 dispersion. The slab is Ta27Si60, with its lowest 45 atoms held, in a cell of 1.53 nm² by 27.5 Å, with a dipole correction. Its k-mesh is 2×2 shifted for structures and 3×3 shifted for energies, which are extrapolated from a Gaussian smearing of 0.2 eV. Each energy had a search for lower electronic states. rev-vdW-DF2's also tested for a magnet, and the other methods have spin only where it found one. In a bond or a structure the slab's atoms are marked (s) and the layer's (l), and z is from the slab's highest atom under the layer alone. Atoms count as bonded within 1.22 times the sum of their covalent radii plus 0.1 Å, and hollows of different stacking aren't told apart. Wavenumbers are with the slab held still, so by the reduced mass the stretch of a bond to one of its atoms is too low, by up to about half where that atom is much the lighter. The layer is held still too, so the stretch of a heavy atom's bond to one of its light atoms can be several times too low. The layer's copies are spectators, and whatever the equation names is added to them. Every structure has that same count, which stay whole on the slab but are arranged anew, and its energy is taken against the layer alone, as its own search arranged it, which needn't be the lowest way. What is added can squeeze the spectators into the rest of a small cell, which can cost more than on a wide face at this coverage. Only a metal atom that is added, bare or in a complex, may bond to spectators, and not if one of its ligands is their like. Any other bond to one counts as another species, and so as another step. Whether such a layer would form, or last at a process's temperature, isn't tested here.", "the_layer_alone_in_rev-vdW-DF2": {"copies_by_their_bonds": {"N to 1 Si and 1 Ta": 3, "N to 1 Si": 1}}, "known_errors": ["Against 9 binding energies of H, O and small molecules on Ru, Rh and Ir, derived from measurements, the mean absolute error was 0.33 eV (29% of the mean size) in rev-vdW-DF2, 0.49 (43%) in r²SCAN+rVV10, 0.33 (29%) in optB88-vdW and 0.29 (25%) in RPBE. In rev-vdW-DF2, all of them were too strong. RPBE's error is mostly that of NH₃ and two alkanes, which it binds too weakly or not at all. In rev-vdW-DF2, 7 differences between them of over 0.2 eV (0.61 on average) were 25% off, and 100% had the right sign. So rev-vdW-DF2 missed our pass mark (0.2 eV and 25%, with differences under 50% off and 85% right in sign). Trends between faces are barely tested. No measured case had a halogen, a precursor or a large ligand, or was on Mo or a compound.", "That check is of clean faces. Among spectators only two values were checked, water's binding among O on Ru and CO's barrier to burning among O on Rh (with 0.44 of a layer, against the measured 0.5), and the mean absolute error was 0.18 eV (20% of the mean size) in rev-vdW-DF2, 0.33 (37%) in r²SCAN+rVV10, 0.18 (21%) in optB88-vdW and 0.27 (30%) in RPBE. These are too few for a pass.", "A lower arrangement may exist. A fragment that is no step's reactant has seldom had such a start.", "Of 161 random states and tops on covered faces, a search twice as long from another seed found one lower by over 0.1 eV for 29 (18%), by 1.12 eV at most, and only a higher one for 25. It found one for 1 of the 2 that had none.", "In 14 random cases with no spin in the narrower cells, VASP's r²SCAN+rVV10 gave the saddles' heights over their two ends within 0.008 eV of this program's on average (1.0% of their mean size), and 0.04 eV at worst."], "search": "The learned potential PET-MAD relaxed 112 starts, and then 128 changes to the lowest. The starts brought the free molecule down onto the layer or into a hole in it, or took its poses from the clean face, so a lower form may lie behind a barrier. Another learned potential relaxed the lowest again. DFT relaxed 5 of the proposed structures.", "reaction": "Si2Cl6(g) → Si2Cl6*", "its_energy_eV": {"covered": {"rev-vdW-DF2": -0.69, "r²SCAN+rVV10": -0.68, "optB88-vdW": -0.93, "RPBE": 0.32, "range": "1.25 eV, 191% of their mean size (0.25 eV without RPBE)", "signs": "differ, but only by RPBE's"}, "clean": {"rev-vdW-DF2": -0.52, "r²SCAN+rVV10": -0.54, "optB88-vdW": -0.67, "RPBE": 0.42}}, "rise_from_the_clean_face_eV": {"rev-vdW-DF2": -0.17, "r²SCAN+rVV10": -0.14, "optB88-vdW": -0.25, "RPBE": -0.09, "range": "0.16 eV, 98% of their mean size (0.11 eV without RPBE)", "signs": "agree"}, "in_rev-vdW-DF2": {"bonded": "it lies clear of the slab", "bonded_on_the_clean_face": "no bond to the slab", "bonds_to_the_slab_Å": "none, and the nearest contact is 3.56 Å", "own_bonds_Å": {"Cl1–Si2": 2.04, "Si2–Cl3": 2.05, "Si2–Cl4": 2.06, "Si2–Si5": 2.35, "Si5–Cl6": 2.05, "Si5–Cl7": 2.05, "Si5–Cl8": 2.05}, "bader_charge_e": -0.07, "bader_charges_e": {"Cl1": -0.73, "Si2": 2.15, "Cl3": -0.72, "Cl4": -0.72, "Si5": 2.13, "Cl6": -0.72, "Cl7": -0.72, "Cl8": -0.73}, "work_function_eV": {"the_layer_alone": 3.56, "with_it": 3.71}, "wavenumbers_cm-1": "7 18 19 25 30 33 38 59 62 115 116 122 163 166 195 198 225 326 430 557 563 566 577 591", "to_the_nearest_spectators_Å": ["Cl6–H(l) 2.91", "Cl8–H(l) 2.96", "Cl8–H(l) 3.43"], "structure_Å": "Cl1 0.00 0.00 2.35; Si2 -0.95 -0.12 4.15; Cl3 0.42 -0.41 5.65; Cl4 -1.98 1.63 4.50; Si5 -2.48 -1.91 4.18; Cl6 -1.51 -3.67 3.79; Cl7 -3.33 -2.00 6.05; Cl8 -3.94 -1.63 2.78; H(l) 1.14 -3.55 2.60; H(l) -4.80 0.78 1.29; H(l) -7.35 -1.52 2.38"}, "run_times": ["a search for a fragment's layers with the learned potential PET-MAD (195 atoms): 5,855 s on 16 vCPUs (Intel Xeon).", "anneals by molecular dynamics, and relaxations with a learned potential, and not DFT (123 atoms): 98 s on one shared H100.", "relaxations with a learned potential, and not DFT, 2 runs (123 to 131 atoms): 1 to 2 s each on one shared H100.", "rev-vdW-DF2 relaxation of a slab in our DFT code, 9 runs (123 to 131 atoms): 290 to 1,404 s each on 16 vCPUs (AMD EPYC, Intel Xeon).", "rev-vdW-DF2 single point on a slab in our DFT code, with a search for lower electronic states, 4 runs (123 to 131 atoms): 90 to 694 s each on 16 vCPUs (AMD EPYC, Intel Xeon).", "a search for a fragment's poses with the learned potential PET-MAD (95 atoms): 950 s on 16 vCPUs (AMD EPYC).", "a search for a fragment's poses among spectators with the learned potential PET-MAD (131 atoms): 951 s on 16 vCPUs (AMD EPYC).", "r²SCAN+rVV10 single point on a slab in our DFT code, with a search for lower electronic states, 2 runs (123 to 131 atoms): 398 to 512 s each on 16 vCPUs (AMD EPYC, Intel Xeon).", "optB88-vdW single point on a slab in our DFT code, with a search for lower electronic states, 2 runs (123 to 131 atoms): 86 to 155 s each on 16 vCPUs (AMD EPYC, Intel Xeon).", "RPBE single point on a slab in our DFT code, with a search for lower electronic states, 2 runs (123 to 131 atoms): 180 to 243 s each on 16 vCPUs (Intel Xeon).", "rev-vdW-DF2 force constants of an adsorbate by finite differences in our DFT code, 2 runs (131 atoms): 722 to 1,399 s each on 16 vCPUs (AMD EPYC, Intel Xeon)."]}